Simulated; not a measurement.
{"formula": "Sc2Ti4Al3N3", "space_group": "C2/c", "property": "orbital make-up of the electronic states", "method": {"name": "r²SCAN, with Löwdin's projections of the states", "program": "our DFT code", "known_error": "In our tests on 61 crystals, our DFT code and VASP agreed within 0.05 eV on a centre and 1 point on a share nine times in ten, but another choice of orbitals often changes a share by 10 to 60% of itself, and typically moves a centre by 0.1 eV, or by 0.3 for an early metal's d and 0.7 for a metal's p."}, "notes": ["Our DFT code projects the states on free atoms' orbitals, made orthogonal by Löwdin's method, and our own script averages over energy, so counts and shares are approximate.", "A shell's centre is the mean energy of the middle 80% of its filled states, over all its element's atoms, and its marks are the means around their 10% and 90% points. Its count includes its share of the bonds, so a formally empty shell has one too.", "What a shell has below the lowest energy that is counted, as in the 2s bands of N, O and F, is left out, so its count can be short.", "Energies are from the Fermi level, and states are counted down to −12 eV. A shell may have gaps between its marks, so its centre is a mean and needn't be a level. Weight in a distant band can pull a mark far out, and the centre too.", "Densities of states are of both spins, and are converged to about 5%, except beside narrow peaks and in dips. Those at the Fermi level are averaged over about 0.1 eV, so beside a steep edge they take in its tail.", "The rest of the states lies in shells that aren't named, such as most elements' outer s, or in no orbital, as between the atoms. Most metals' empty p shells aren't projected on, so their neighbours' counts and shares take in part of that weight.", "The d shell of Sc is wide enough to take in part of the neighbours' states, so its weight in the filled states and at the Fermi level can be too high."], "structure": {"cell": {"a": 9.271, "b": 5.35, "c": 13.896, "beta": 103.02}, "sites": [["Sc", "8f", 0.0463, 0.0806, 0.8986], ["Ti", "8f", 0.1092, 0.4108, 0.0775], ["Ti", "8f", 0.2269, 0.4192, 0.4225], ["Al", "4e", 0, 0.4471, 0.25], ["Al", "8f", 0.2347, 0.1505, 0.2505], ["N", "4c", 0.25, 0.25, 0], ["N", "8f", 0.0836, 0.251, 0.5]], "relaxed_in": "r²SCAN", "starting_structure": "a calculated one from the Open Quantum Materials Database"}, "values": {"filled_shells": {"Sc 3d": {"electrons_per_atom": 1.7, "centre_eV": -2.57, "lower_mark_eV": -5.8, "upper_mark_eV": -0.5}, "Ti 3d": {"electrons_per_atom": 2.7, "centre_eV": -2.58, "lower_mark_eV": -5.8, "upper_mark_eV": -0.5}, "Al 3p": {"electrons_per_atom": 2.5, "centre_eV": -3.09, "lower_mark_eV": -6.8, "upper_mark_eV": -1.2}, "N 2p": {"electrons_per_atom": 4.1, "centre_eV": -5.21, "lower_mark_eV": -6.3, "upper_mark_eV": -4.2}}, "states_at_the_fermi_level_per_eV_per_atom": 0.41, "mean_states_per_eV_per_atom_in_ranges_from_the_fermi_level": {"−1.5 to 0 eV": 0.46, "−0.3 to 0 eV": 0.28, "0 to 0.3 eV": 0.62, "0 to 1.5 eV": 0.59}, "shares_at_the_fermi_level_percent": {"Ti 3d": 57, "Sc 3d": 23, "Al 3p": 9, "N 2p": 3, "the rest": 9}, "states_at_the_fermi_level_per_eV_per_atom_of_its_element": {"Sc 3d": 0.56, "Ti 3d": 0.7, "Al 3p": 0.14, "N 2p": 0.046}}, "ground_state": {"method": "r²SCAN", "program": "our DFT code", "energy_above_hull_meV_per_atom": 9, "magnetic_order": "none"}, "notes_on_the_results": {"notes": ["Within 1.5 eV of the Fermi level the density of states, per eV and atom and averaged over about 0.1 eV, is highest (0.96) at −1.40 eV. It stays above half of that from −1.93 to −1.12 eV, which reaches beyond those 1.5 eV. Within 1.5 eV of the Fermi level it is lowest (0.26) at −0.20 eV."]}, "run_times": {"this_property": ["Our DFT code, r²SCAN single point with density of states (24 atoms, 8×8×8 k-mesh, 15×15×15 k-mesh for the density of states): 4.0 min on 16 vCPUs (AMD EPYC)."]}}